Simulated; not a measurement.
{"formula": "Fe8Co2Ni", "space_group": "C2/m", "property": "magnetic moments under pressure", "method": {"name": "r²SCAN, from cells of slightly less and more volume with the shape and atoms relaxed, at 0 K", "program": "dft", "known_error": "In our tests of r²SCAN on three strongly magnetic metals, the net moment's fall with pressure was within 12% of the measured one in two of them, but three times too small in YFe₂, and in 29 crystals whose d ln m/d ln V was 1 or more, another meta-GGA found no magnetic order in half, and typically differed by a factor of two in the rest."}, "notes": ["The remaining notes are on the crystal's structure and ground state.", "r²SCAN puts the magnetic metals Cr, Fe and Co too low in energy beside many of their compounds, so one that has been made can seem unstable, most of all where that element is among its competing phases.", "r²SCAN can give a metal moments that are too large, or that the real one lacks, and can choose the wrong order."], "values": {"log_moment_slope_with_log_volume": 0.44, "hydrostatic_bulk_modulus_GPa": 188}, "structure": {"cell": {"a": 14.521, "b": 2.848, "c": 6.37, "beta": 105.43}, "sites": [["Fe", "4i", 0.0924, 0, 0.4559], ["Fe", "4i", 0.1824, 0, 0.9043], ["Fe", "4i", 0.3622, 0, 0.8176], ["Fe", "4i", 0.4549, 0, 0.2737], ["Co", "4i", 0.2718, 0, 0.3641], ["Ni", "2a", 0, 0, 0]], "relaxed_in": "r²SCAN", "starting_structure": "a calculated one from the Alexandria database"}, "ground_state": {"method": "r²SCAN", "program": "dft", "energy_above_hull_meV_per_atom": 25, "magnetic_order": "ferromagnetic"}, "notes_on_the_results": {"notes": ["With 2% less and more volume (steps of 0.02 in ln V), and the shape and atoms relaxed, in the same magnetic order, the pressure changes by +3.95 and −3.59 GPa, which is a bulk modulus of 188 GPa. Each 1% of volume changes a by 0.35%, b by 0.32% and c by 0.33%, and the angles too.", "The integral of the spin density's size, which is 2.69 μB per atom, changes by −0.89% when squeezed and by +0.89% when stretched, so d ln m/d ln V is 0.44. The net moment changes by −0.178 and +0.181 μB per formula unit."]}, "run_times": {"this_property": ["r²SCAN relaxation in a fixed cell, 7 runs (11 atoms, 756 k-points, spin-polarised): from 57 s (2 steps) to 1.8 min (4 steps) on 16 vCPUs (Intel Xeon), summing to 9.3 min."]}}